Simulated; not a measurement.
{"material": "amorphous Ta₀.₉Zn₀.₁O₂.₃₅ on 4H-SiC", "family": "amorphous insulators on GaN and silicon carbide", "design": {"channel": "4H-SiC", "host": "Ta", "guest": "Zn", "share": 0.1, "nitrogen": 0}, "what": "one periodic stack of amorphous Ta₀.₉Zn₀.₁O₂.₃₅ and 4H-SiC(0001), with two interfaces", "formula": "Ta26Zn3C120H24O80Si120", "method": "Quenched from the melt with the learned potential PET-MAD, and partly relaxed in r²SCAN with the channel's inner planes held. The barriers use this stack's line-up, HSE06 edges for the channel, and dielectric-dependent PBE0 edges for the vibrating glass. The channel is two mirrored halves, whose backs are capped with hydrogen and face each other across a gap.", "check_against_measurements": {"summary": "Barriers for holes were compared with 18 photoemission values from three groups, mostly of simple oxides on GaN. A change of insulator within one group's values was 0.63 eV off, against 1.03 eV for predicting no change, but among the metal oxides alone it was hardly better than predicting no change. Barriers for electrons failed the same check (1.6 eV off, no better than no change), and oxynitrides, the interface's own dipole and the other properties are unchecked.", "properties": {"barrier for holes": {"bar": "missed, with an error in a change of 0.63 eV, where 0.5 was allowed and predicting no change gives 1.03", "least_change_taken_as_resolved": "0.65 eV"}}, "failed": {"barrier for electrons": "an error in a change of 1.63 eV, against a bar of 0.50 and 1.60 for predicting no change"}}, "known_limit": "Against 12 measured cases on GaN and SiC, ten of this method's conduction edges were within about 0.8 eV, as often high as low. MgO's was about 3 eV too low, and that of an oxide of Al and Ti 1.5 eV too high. So a change in the barrier for electrons between insulators was no better than predicting none.", "caveats": ["By our own rule, a cell is partly crystallised if its cations' strongest Bragg peak is over half a perfect crystal's. Glassy ones have 0.15 to 0.4 of it, and some lie between.", "The hybrid's gaps of these glasses can miss those of real films by about 2 eV either way. Silica's is 9.9 eV against a measured 8.9 (Afanas'ev and Stesmans, 2000), and MgO's barriers on GaN are 2.3 eV for holes and 0.1 for electrons, against a measured 1.2 and 2.8 (Supardan and colleagues, 2019)."], "quench_ps": 13.8, "partly_crystallised": false, "strongest_bragg_peak_of_the_cations": 0.316, "barriers_ev": {"electrons": 0.323, "holes": 2.034}, "r2scan_gap_at_one_k_point_ev": 2.446, "largest_force_left_ev_angstrom": 0.064, "structure_from_learned_potential": {"lattice_angstrom": [[9.228, 5.328, 0.0], [-9.228, 5.328, 0.0], [0.0, 0.0, 45.477]], "sites_fractional": [["Si", 0.0017, 0.5076, 0.6044], ["Si", 0.1682, 0.8386, 0.6024], ["Si", 0.0004, 0.0053, 0.6025], ["Si", 0.1708, 0.3405, 0.6011], ["Si", 0.3317, 0.6692, 0.6002], ["Si", 0.331, 0.1715, 0.6038], ["Si", 0.5008, 0.5044, 0.6017], ["Si", 0.6638, 0.8357, 0.6022], ["Si", 0.5006, 0.0055, 0.6028], ["Si", 0.6659, 0.3402, 0.6064], ["Si", 0.839, 0.6722, 0.6044], ["Si", 0.8279, 0.1646, 0.6032], ["C", 0.1656, 0.6704, 0.5883], ["C", 0.3339, 0.0056, 0.5897], ["C", 0.1664, 0.1705, 0.5882], ["C", 0.3354, 0.5044, 0.5871], ["C", 0.4991, 0.838, 0.5881], ["C", 0.4999, 0.3359, 0.5901], ["C", 0.6703, 0.6708, 0.5895], ["C", 0.8324, 0.0008, 0.5888], ["C", 0.6662, 0.1737, 0.5896], ["C", 0.8329, 0.5025, 0.5904], ["C", 0.0016, 0.8388, 0.5891], ["C", 0.9987, 0.3367, 0.5908], ["Si", 0.1659, 0.6671, 0.5471], ["Si", 0.3334, 0.0011, 0.5477], ["Si", 0.1667, 0.167, 0.5471], ["Si", 0.3338, 0.5004, 0.5464], ["Si", 0.5, 0.8345, 0.547], ["Si", 0.5003, 0.3334, 0.548], ["Si", 0.6679, 0.6675, 0.5476], ["Si", 0.8331, 0.9999, 0.5473], ["Si", 0.6666, 0.1687, 0.5479], ["Si", 0.8328, 0.4998, 0.5483], ["Si", 0.9999, 0.8341, 0.5475], ["Si", 0.9992, 0.334, 0.548], ["C", 0.1667, 0.5, 0.5335], ["C", 0.3333, 0.8333, 0.5335], ["C", 0.1667, 1.0, 0.5335], ["C", 0.3333, 0.3333, 0.5335], ["C", 0.5, 0.6667, 0.5335], ["C", 0.5, 0.1667, 0.5335], ["C", 0.6667, 0.5, 0.5335], ["C", 0.8333, 0.8333, 0.5335], ["C", 0.6667, 1.0, 0.5335], ["C", 0.8333, 0.3333, 0.5335], ["C", 0.0, 0.6667, 0.5335], ["C", 0.0, 0.1667, 0.5335], ["Si", 0.1667, 0.5, 0.4919], ["Si", 0.3333, 0.8333, 0.4919], ["Si", 0.1667, 1.0, 0.4919], ["Si", 0.3333, 0.3333, 0.4919], ["Si", 0.5, 0.6667, 0.4919], ["Si", 0.5, 0.1667, 0.4919], ["Si", 0.6667, 0.5, 0.4919], ["Si", 0.8333, 0.8333, 0.4919], ["Si", 0.6667, 1.0, 0.4919], ["Si", 0.8333, 0.3333, 0.4919], ["Si", 0.0, 0.6667, 0.4919], ["Si", 0.0, 0.1667, 0.4919], ["C", 0.1667, 0.6667, 0.478], ["C", 0.3333, 0.0, 0.478], ["C", 0.1667, 0.1667, 0.478], ["C", 0.3333, 0.5, 0.478], ["C", 0.5, 0.8333, 0.478], ["C", 0.5, 0.3333, 0.478], ["C", 0.6667, 0.6667, 0.478], ["C", 0.8333, 0.0, 0.478], ["C", 0.6667, 0.1667, 0.478], ["C", 0.8333, 0.5, 0.478], ["C", 0.0, 0.8333, 0.478], ["C", 0.0, 0.3333, 0.478], ["Si", 0.1667, 0.6667, 0.4365], ["Si", 0.3333, 0.0, 0.4365], ["Si", 0.1667, 0.1667, 0.4365], ["Si", 0.3333, 0.5, 0.4365], ["Si", 0.5, 0.8333, 0.4365], ["Si", 0.5, 0.3333, 0.4365], ["Si", 0.6667, 0.6667, 0.4365], ["Si", 0.8333, 0.0, 0.4365], ["Si", 0.6667, 0.1667, 0.4365], ["Si", 0.8333, 0.5, 0.4365], ["Si", 0.0, 0.8333, 0.4365], ["Si", 0.0, 0.3333, 0.4365], ["C", 1.0, 0.5, 0.4228], ["C", 0.1667, 0.8333, 0.4228], ["C", 0.0, 0.0, 0.4228], ["C", 0.1667, 0.3333, 0.4228], ["C", 0.3333, 0.6667, 0.4228], ["C", 0.3333, 0.1667, 0.4228], ["C", 0.5, 0.5, 0.4228], ["C", 0.6667, 0.8333, 0.4228], ["C", 0.5, 1.0, 0.4228], ["C", 0.6667, 0.3333, 0.4228], ["C", 0.8333, 0.6667, 0.4228], ["C", 0.8333, 0.1667, 0.4228], ["Si", 1.0, 0.5, 0.3811], ["Si", 0.1667, 0.8333, 0.3811], ["Si", 0.0, 0.0, 0.3811], ["Si", 0.1667, 0.3333, 0.3811], ["Si", 0.3333, 0.6667, 0.3811], ["Si", 0.3333, 0.1667, 0.3811], ["Si", 0.5, 0.5, 0.3811], ["Si", 0.6667, 0.8333, 0.3811], ["Si", 0.5, 1.0, 0.3811], ["Si", 0.6667, 0.3333, 0.3811], ["Si", 0.8333, 0.6667, 0.3811], ["Si", 0.8333, 0.1667, 0.3811], ["C", 0.1667, 0.6667, 0.3673], ["C", 0.3333, 0.0, 0.3673], ["C", 0.1667, 0.1667, 0.3673], ["C", 0.3333, 0.5, 0.3673], ["C", 0.5, 0.8333, 0.3673], ["C", 0.5, 0.3333, 0.3673], ["C", 0.6667, 0.6667, 0.3673], ["C", 0.8333, 0.0, 0.3673], ["C", 0.6667, 0.1667, 0.3673], ["C", 0.8333, 0.5, 0.3673], ["C", 0.0, 0.8333, 0.3673], ["C", 0.0, 0.3333, 0.3673], ["H", 0.1667, 0.6667, 0.3437], ["H", 0.3333, 0.0, 0.3437], ["H", 0.1667, 0.1667, 0.3437], ["H", 0.3333, 0.5, 0.3437], ["H", 0.5, 0.8333, 0.3437], ["H", 0.5, 0.3333, 0.3437], ["H", 0.6667, 0.6667, 0.3437], ["H", 0.8333, 0.0, 0.3437], ["H", 0.6667, 0.1667, 0.3437], ["H", 0.8333, 0.5, 0.3437], ["H", 0.0, 0.8333, 0.3437], ["H", 0.0, 0.3333, 0.3437], ["Si", 0.9998, 0.5034, 0.9984], ["Si", 0.1635, 0.83, 0.9992], ["Si", 0.9966, 0.998, 0.0004], ["Si", 0.1709, 0.3348, 0.0], ["Si", 0.3374, 0.669, 0.0005], ["Si", 0.3327, 0.1618, 0.0022], ["Si", 0.5001, 0.4983, 0.9985], ["Si", 0.6678, 0.8328, 0.0014], ["Si", 0.5045, 0.9977, 0.0004], ["Si", 0.6665, 0.327, 0.9989], ["Si", 0.8322, 0.6662, 0.9995], ["Si", 0.8369, 0.1683, 0.001], ["C", 0.1675, 0.6661, 0.0133], ["C", 0.3341, 0.9953, 0.0132], ["C", 0.1656, 0.1649, 0.014], ["C", 0.3359, 0.5008, 0.0137], ["C", 0.5019, 0.8332, 0.015], ["C", 0.5013, 0.3317, 0.0132], ["C", 0.6654, 0.664, 0.0136], ["C", 0.8336, 0.0008, 0.0146], ["C", 0.6685, 0.1652, 0.0144], ["C", 0.8311, 0.4974, 0.0129], ["C", 0.9995, 0.8329, 0.0139], ["C", 0.0035, 0.3367, 0.0126], ["Si", 0.1665, 0.6664, 0.055], ["Si", 0.3333, 0.9986, 0.0552], ["Si", 0.1661, 0.1663, 0.0555], ["Si", 0.3341, 0.5003, 0.0552], ["Si", 0.5003, 0.8334, 0.0558], ["Si", 0.501, 0.3338, 0.0551], ["Si", 0.6661, 0.6656, 0.0551], ["Si", 0.8333, 0.0002, 0.0558], ["Si", 0.6669, 0.1665, 0.0555], ["Si", 0.8327, 0.4994, 0.0548], ["Si", 0.9999, 0.8332, 0.0552], ["Si", 0.0008, 0.3346, 0.0549], ["C", 0.1667, 0.5, 0.0691], ["C", 0.3333, 0.8333, 0.0691], ["C", 0.1667, 1.0, 0.0691], ["C", 0.3333, 0.3333, 0.0691], ["C", 0.5, 0.6667, 0.0691], ["C", 0.5, 0.1667, 0.0691], ["C", 0.6667, 0.5, 0.0691], ["C", 0.8333, 0.8333, 0.0691], ["C", 0.6667, 1.0, 0.0691], ["C", 0.8333, 0.3333, 0.0691], ["C", 0.0, 0.6667, 0.0691], ["C", 0.0, 0.1667, 0.0691], ["Si", 0.1667, 0.5, 0.1107], ["Si", 0.3333, 0.8333, 0.1107], ["Si", 0.1667, 1.0, 0.1107], ["Si", 0.3333, 0.3333, 0.1107], ["Si", 0.5, 0.6667, 0.1107], ["Si", 0.5, 0.1667, 0.1107], ["Si", 0.6667, 0.5, 0.1107], ["Si", 0.8333, 0.8333, 0.1107], ["Si", 0.6667, 1.0, 0.1107], ["Si", 0.8333, 0.3333, 0.1107], ["Si", 0.0, 0.6667, 0.1107], ["Si", 0.0, 0.1667, 0.1107], ["C", 0.1667, 0.6667, 0.1246], ["C", 0.3333, 0.0, 0.1246], ["C", 0.1667, 0.1667, 0.1246], ["C", 0.3333, 0.5, 0.1246], ["C", 0.5, 0.8333, 0.1246], ["C", 0.5, 0.3333, 0.1246], ["C", 0.6667, 0.6667, 0.1246], ["C", 0.8333, 0.0, 0.1246], ["C", 0.6667, 0.1667, 0.1246], ["C", 0.8333, 0.5, 0.1246], ["C", 0.0, 0.8333, 0.1246], ["C", 0.0, 0.3333, 0.1246], ["Si", 0.1667, 0.6667, 0.1661], ["Si", 0.3333, 0.0, 0.1661], ["Si", 0.1667, 0.1667, 0.1661], ["Si", 0.3333, 0.5, 0.1661], ["Si", 0.5, 0.8333, 0.1661], ["Si", 0.5, 0.3333, 0.1661], ["Si", 0.6667, 0.6667, 0.1661], ["Si", 0.8333, 0.0, 0.1661], ["Si", 0.6667, 0.1667, 0.1661], ["Si", 0.8333, 0.5, 0.1661], ["Si", 0.0, 0.8333, 0.1661], ["Si", 0.0, 0.3333, 0.1661], ["C", 1.0, 0.5, 0.1798], ["C", 0.1667, 0.8333, 0.1798], ["C", 0.0, 0.0, 0.1798], ["C", 0.1667, 0.3333, 0.1798], ["C", 0.3333, 0.6667, 0.1798], ["C", 0.3333, 0.1667, 0.1798], ["C", 0.5, 0.5, 0.1798], ["C", 0.6667, 0.8333, 0.1798], ["C", 0.5, 1.0, 0.1798], ["C", 0.6667, 0.3333, 0.1798], ["C", 0.8333, 0.6667, 0.1798], ["C", 0.8333, 0.1667, 0.1798], ["Si", 1.0, 0.5, 0.2215], ["Si", 0.1667, 0.8333, 0.2215], ["Si", 0.0, 0.0, 0.2215], ["Si", 0.1667, 0.3333, 0.2215], ["Si", 0.3333, 0.6667, 0.2215], ["Si", 0.3333, 0.1667, 0.2215], ["Si", 0.5, 0.5, 0.2215], ["Si", 0.6667, 0.8333, 0.2215], ["Si", 0.5, 1.0, 0.2215], ["Si", 0.6667, 0.3333, 0.2215], ["Si", 0.8333, 0.6667, 0.2215], ["Si", 0.8333, 0.1667, 0.2215], ["C", 0.1667, 0.6667, 0.2353], ["C", 0.3333, 0.0, 0.2353], ["C", 0.1667, 0.1667, 0.2353], ["C", 0.3333, 0.5, 0.2353], ["C", 0.5, 0.8333, 0.2353], ["C", 0.5, 0.3333, 0.2353], ["C", 0.6667, 0.6667, 0.2353], ["C", 0.8333, 0.0, 0.2353], ["C", 0.6667, 0.1667, 0.2353], ["C", 0.8333, 0.5, 0.2353], ["C", 0.0, 0.8333, 0.2353], ["C", 0.0, 0.3333, 0.2353], ["H", 0.1667, 0.6667, 0.2589], ["H", 0.3333, 0.0, 0.2589], ["H", 0.1667, 0.1667, 0.2589], ["H", 0.3333, 0.5, 0.2589], ["H", 0.5, 0.8333, 0.2589], ["H", 0.5, 0.3333, 0.2589], ["H", 0.6667, 0.6667, 0.2589], ["H", 0.8333, 0.0, 0.2589], ["H", 0.6667, 0.1667, 0.2589], ["H", 0.8333, 0.5, 0.2589], ["H", 0.0, 0.8333, 0.2589], ["H", 0.0, 0.3333, 0.2589], ["O", 0.6512, 0.6991, 0.6869], ["Ta", 0.5151, 0.122, 0.7473], ["O", 0.7107, 0.0418, 0.8343], ["O", 0.6637, 0.2949, 0.9629], ["O", 0.4179, 0.2175, 0.7633], ["O", 0.639, 0.8278, 0.6381], ["Ta", 0.1732, 0.9652, 0.8275], ["O", 0.3544, 0.9944, 0.8147], ["O", 0.9904, 0.9638, 0.845], ["O", 0.2818, 0.5963, 0.8561], ["Ta", 0.6406, 0.5575, 0.8325], ["O", 0.163, 0.8328, 0.6384], ["O", 0.6602, 0.3553, 0.643], ["Ta", 0.5169, 0.9608, 0.8175], ["O", 0.4835, 0.3423, 0.9175], ["O", 0.1268, 0.678, 0.9062], ["O", 0.9189, 0.0292, 0.9008], ["O", 0.234, 0.6399, 0.7485], ["O", 0.8706, 0.5305, 0.6905], ["Ta", 0.1669, 0.4059, 0.8434], ["O", 0.7997, 0.1295, 0.6378], ["O", 0.1952, 0.2839, 0.7531], ["O", 0.7471, 0.23, 0.9023], ["Ta", 0.3259, 0.3048, 0.7838], ["Ta", 0.1551, 0.1868, 0.6604], ["O", 0.9945, 0.2149, 0.8571], ["O", 0.4935, 0.7472, 0.7336], ["Ta", 0.0025, 0.6742, 0.936], ["O", 0.8134, 0.5318, 0.9158], ["O", 0.1427, 0.8152, 0.9635], ["O", 0.0296, 0.2434, 0.6825], ["O", 0.6828, 0.9744, 0.9231], ["O", 0.0119, 0.0245, 0.6392], ["Zn", 0.7977, 0.1598, 0.8689], ["O", 0.5263, 0.0208, 0.7096], ["O", 0.8617, 0.8929, 0.7865], ["O", 0.8279, 0.5716, 0.8439], ["O", 0.2059, 0.1782, 0.7002], ["Ta", 0.8716, 0.7395, 0.7727], ["O", 0.4442, 0.8999, 0.8576], ["O", 0.2504, 0.315, 0.865], ["O", 0.6567, 0.7316, 0.8328], ["O", 0.9615, 0.8207, 0.9186], ["Ta", 0.6423, 0.5311, 0.9134], ["Ta", 0.3178, 0.2896, 0.9416], ["O", 0.0337, 0.7848, 0.8025], ["Ta", 0.6909, 0.1541, 0.9393], ["O", 0.6701, 0.8353, 0.9657], ["Ta", 0.4982, 0.8007, 0.9345], ["Ta", 0.8332, 0.8532, 0.7034], ["O", 0.991, 0.3501, 0.7349], ["O", 0.8357, 0.6743, 0.964], ["O", 0.1904, 0.348, 0.6369], ["O", 0.4706, 0.4085, 0.8152], ["Zn", 0.8129, 0.9333, 0.8252], ["O", 0.3267, 0.1561, 0.966], ["Ta", 0.6506, 0.0301, 0.6677], ["Ta", 0.0366, 0.5319, 0.7513], ["O", 0.7807, 0.9786, 0.6863], ["Ta", 0.0608, 0.2125, 0.7217], ["O", 0.7387, 0.5826, 0.7928], ["Ta", 0.5297, 0.572, 0.7211], ["Ta", 0.4764, 0.6582, 0.66], ["O", 0.4538, 0.5041, 0.7599], ["Ta", 0.847, 0.8967, 0.9321], ["O", 0.2032, 0.1297, 0.805], ["O", 0.5576, 0.43, 0.7032], ["O", 0.604, 0.5186, 0.8739], ["O", 0.4578, 0.7866, 0.8017], ["O", 0.3314, 0.6561, 0.6359], ["O", 0.3393, 0.927, 0.7451], ["O", 0.0043, 0.5156, 0.7913], ["O", 0.1865, 0.7281, 0.6939], ["O", 0.3115, 0.176, 0.6398], ["O", 0.1915, 0.3345, 0.9643], ["Ta", 0.3683, 0.8133, 0.7162], ["O", 0.6561, 0.2902, 0.728], ["O", 0.3617, 0.689, 0.965], ["O", 0.6628, 0.7186, 0.9196], ["O", 0.1521, 0.765, 0.8499], ["O", 0.7319, 0.2201, 0.6821], ["O", 0.5251, 0.997, 0.9642], ["O", 0.015, 0.5378, 0.6402], ["O", 0.4889, 0.4811, 0.9624], ["Zn", 0.4004, 0.6493, 0.7722], ["O", 0.2321, 0.0516, 0.8648], ["O", 0.3769, 0.5379, 0.6943], ["O", 0.4798, 0.8254, 0.6798], ["O", 0.5097, 0.0128, 0.6386], ["O", 0.4022, 0.6638, 0.9046], ["O", 0.995, 0.5242, 0.9627], ["O", 0.0077, 0.4531, 0.8468], ["O", 0.942, 0.0155, 0.7308], ["O", 0.2239, 0.4084, 0.805], ["O", 0.5933, 0.0869, 0.7807], ["Ta", 0.0292, 0.6927, 0.6653], ["O", 0.8667, 0.6809, 0.6398], ["O", 0.7441, 0.7153, 0.737], ["Ta", 0.0017, 0.6071, 0.8292], ["Ta", 0.693, 0.3716, 0.6861], ["O", 0.974, 0.9957, 0.9646], ["O", 0.9646, 0.6583, 0.7453], ["O", 0.5001, 0.5207, 0.6374], ["O", 0.1836, 0.1718, 0.9145], ["Ta", 0.3062, 0.7538, 0.8822], ["Ta", 0.0944, 0.1178, 0.8753], ["O", 0.4021, 0.8878, 0.9155], ["O", 0.8415, 0.1781, 0.9643], ["O", 0.9792, 0.831, 0.6879]]}, "structure_after_r2scan": {"lattice_angstrom": [[9.228, 5.328, 0.0], [-9.228, 5.328, 0.0], [0.0, 0.0, 45.477]], "sites_fractional": [["Si", 0.0013, 0.5042, 0.6039], ["Si", 0.1678, 0.8357, 0.6023], ["Si", 0.9998, 0.0023, 0.6021], ["Si", 0.1695, 0.3369, 0.6012], ["Si", 0.3312, 0.6661, 0.6001], ["Si", 0.3306, 0.1688, 0.6035], ["Si", 0.5002, 0.5015, 0.6013], ["Si", 0.6624, 0.8322, 0.6022], ["Si", 0.4999, 0.0023, 0.6028], ["Si", 0.6659, 0.3373, 0.6058], ["Si", 0.8385, 0.6691, 0.6041], ["Si", 0.827, 0.1609, 0.6032], ["C", 0.1656, 0.6681, 0.5883], ["C", 0.3335, 0.003, 0.5898], ["C", 0.1658, 0.1681, 0.588], ["C", 0.3341, 0.5012, 0.5871], ["C", 0.4984, 0.8353, 0.5881], ["C", 0.4996, 0.3336, 0.59], ["C", 0.6699, 0.6682, 0.5895], ["C", 0.8315, 0.9978, 0.5888], ["C", 0.6658, 0.1708, 0.5897], ["C", 0.8327, 0.5001, 0.5901], ["C", 0.0013, 0.8363, 0.5891], ["C", 0.9978, 0.3335, 0.5909], ["Si", 0.166, 0.6668, 0.5471], ["Si", 0.3334, 0.0006, 0.5477], ["Si", 0.1666, 0.1666, 0.547], ["Si", 0.3335, 0.4998, 0.5465], ["Si", 0.4998, 0.834, 0.547], ["Si", 0.5001, 0.3329, 0.5478], ["Si", 0.6679, 0.6672, 0.5476], ["Si", 0.8329, 0.9992, 0.5473], ["Si", 0.6666, 0.1681, 0.5479], ["Si", 0.8328, 0.4994, 0.5481], ["Si", 0.9999, 0.8337, 0.5475], ["Si", 0.999, 0.3333, 0.548], ["C", 0.1667, 0.5, 0.5335], ["C", 0.3333, 0.8333, 0.5335], ["C", 0.1667, 1.0, 0.5335], ["C", 0.3333, 0.3333, 0.5335], ["C", 0.5, 0.6667, 0.5335], ["C", 0.5, 0.1667, 0.5335], ["C", 0.6667, 0.5, 0.5335], ["C", 0.8333, 0.8333, 0.5335], ["C", 0.6667, 1.0, 0.5335], ["C", 0.8333, 0.3333, 0.5335], ["C", 0.0, 0.6667, 0.5335], ["C", 0.0, 0.1667, 0.5335], ["Si", 0.1667, 0.5, 0.4919], ["Si", 0.3333, 0.8333, 0.4919], ["Si", 0.1667, 1.0, 0.4919], ["Si", 0.3333, 0.3333, 0.4919], ["Si", 0.5, 0.6667, 0.4919], ["Si", 0.5, 0.1667, 0.4919], ["Si", 0.6667, 0.5, 0.4919], ["Si", 0.8333, 0.8333, 0.4919], ["Si", 0.6667, 1.0, 0.4919], ["Si", 0.8333, 0.3333, 0.4919], ["Si", 0.0, 0.6667, 0.4919], ["Si", 0.0, 0.1667, 0.4919], ["C", 0.1667, 0.6667, 0.478], ["C", 0.3333, 0.0, 0.478], ["C", 0.1667, 0.1667, 0.478], ["C", 0.3333, 0.5, 0.478], ["C", 0.5, 0.8333, 0.478], ["C", 0.5, 0.3333, 0.478], ["C", 0.6667, 0.6667, 0.478], ["C", 0.8333, 0.0, 0.478], ["C", 0.6667, 0.1667, 0.478], ["C", 0.8333, 0.5, 0.478], ["C", 0.0, 0.8333, 0.478], ["C", 0.0, 0.3333, 0.478], ["Si", 0.1667, 0.6667, 0.4365], ["Si", 0.3333, 0.0, 0.4365], ["Si", 0.1667, 0.1667, 0.4365], ["Si", 0.3333, 0.5, 0.4365], ["Si", 0.5, 0.8333, 0.4365], ["Si", 0.5, 0.3333, 0.4365], ["Si", 0.6667, 0.6667, 0.4365], ["Si", 0.8333, 0.0, 0.4365], ["Si", 0.6667, 0.1667, 0.4365], ["Si", 0.8333, 0.5, 0.4365], ["Si", 0.0, 0.8333, 0.4365], ["Si", 0.0, 0.3333, 0.4365], ["C", 1.0, 0.5, 0.4228], ["C", 0.1667, 0.8333, 0.4228], ["C", 0.0, 0.0, 0.4228], ["C", 0.1667, 0.3333, 0.4228], ["C", 0.3333, 0.6667, 0.4228], ["C", 0.3333, 0.1667, 0.4228], ["C", 0.5, 0.5, 0.4228], ["C", 0.6667, 0.8333, 0.4228], ["C", 0.5, 1.0, 0.4228], ["C", 0.6667, 0.3333, 0.4228], ["C", 0.8333, 0.6667, 0.4228], ["C", 0.8333, 0.1667, 0.4228], ["Si", 1.0, 0.5, 0.3811], ["Si", 0.1667, 0.8333, 0.3811], ["Si", 0.0, 0.0, 0.3811], ["Si", 0.1667, 0.3333, 0.3811], ["Si", 0.3333, 0.6667, 0.3811], ["Si", 0.3333, 0.1667, 0.3811], ["Si", 0.5, 0.5, 0.3811], ["Si", 0.6667, 0.8333, 0.3811], ["Si", 0.5, 1.0, 0.3811], ["Si", 0.6667, 0.3333, 0.3811], ["Si", 0.8333, 0.6667, 0.3811], ["Si", 0.8333, 0.1667, 0.3811], ["C", 0.1667, 0.6667, 0.3673], ["C", 0.3333, 0.0, 0.3673], ["C", 0.1667, 0.1667, 0.3673], ["C", 0.3333, 0.5, 0.3673], ["C", 0.5, 0.8333, 0.3673], ["C", 0.5, 0.3333, 0.3673], ["C", 0.6667, 0.6667, 0.3673], ["C", 0.8333, 0.0, 0.3673], ["C", 0.6667, 0.1667, 0.3673], ["C", 0.8333, 0.5, 0.3673], ["C", 0.0, 0.8333, 0.3673], ["C", 0.0, 0.3333, 0.3673], ["H", 0.1667, 0.6667, 0.3437], ["H", 0.3333, 0.0, 0.3437], ["H", 0.1667, 0.1667, 0.3437], ["H", 0.3333, 0.5, 0.3437], ["H", 0.5, 0.8333, 0.3437], ["H", 0.5, 0.3333, 0.3437], ["H", 0.6667, 0.6667, 0.3437], ["H", 0.8333, 0.0, 0.3437], ["H", 0.6667, 0.1667, 0.3437], ["H", 0.8333, 0.5, 0.3437], ["H", 0.0, 0.8333, 0.3437], ["H", 0.0, 0.3333, 0.3437], ["Si", 0.9992, 0.5027, 0.9984], ["Si", 0.1619, 0.8293, 0.999], ["Si", 0.9954, 0.9969, 0.0002], ["Si", 0.1707, 0.3344, 0.9997], ["Si", 0.3369, 0.6681, 0.0006], ["Si", 0.332, 0.1613, 0.0019], ["Si", 0.5006, 0.4977, 0.9983], ["Si", 0.6672, 0.8324, 0.0017], ["Si", 0.5032, 0.9969, 0.0002], ["Si", 0.6657, 0.3264, 0.9989], ["Si", 0.83, 0.6643, 0.9995], ["Si", 0.8362, 0.1673, 0.0009], ["C", 0.1672, 0.6658, 0.013], ["C", 0.333, 0.9948, 0.0129], ["C", 0.1648, 0.1641, 0.0136], ["C", 0.3358, 0.5, 0.0134], ["C", 0.5012, 0.8327, 0.0149], ["C", 0.5005, 0.3309, 0.013], ["C", 0.6646, 0.6634, 0.0136], ["C", 0.8333, 0.0005, 0.0146], ["C", 0.6678, 0.1644, 0.0143], ["C", 0.8306, 0.4968, 0.0129], ["C", 0.998, 0.8317, 0.0136], ["C", 0.0032, 0.336, 0.0123], ["Si", 0.1664, 0.6664, 0.0549], ["Si", 0.333, 0.9983, 0.0551], ["Si", 0.1658, 0.166, 0.0553], ["Si", 0.3341, 0.5001, 0.0551], ["Si", 0.5002, 0.8334, 0.0558], ["Si", 0.5008, 0.3336, 0.055], ["Si", 0.6658, 0.6653, 0.0552], ["Si", 0.8332, 0.0001, 0.0557], ["Si", 0.6668, 0.1662, 0.0555], ["Si", 0.8325, 0.4991, 0.0548], ["Si", 0.9995, 0.8329, 0.0551], ["Si", 0.0008, 0.3344, 0.0548], ["C", 0.1667, 0.5, 0.0691], ["C", 0.3333, 0.8333, 0.0691], ["C", 0.1667, 1.0, 0.0691], ["C", 0.3333, 0.3333, 0.0691], ["C", 0.5, 0.6667, 0.0691], ["C", 0.5, 0.1667, 0.0691], ["C", 0.6667, 0.5, 0.0691], ["C", 0.8333, 0.8333, 0.0691], ["C", 0.6667, 1.0, 0.0691], ["C", 0.8333, 0.3333, 0.0691], ["C", 0.0, 0.6667, 0.0691], ["C", 0.0, 0.1667, 0.0691], ["Si", 0.1667, 0.5, 0.1107], ["Si", 0.3333, 0.8333, 0.1107], ["Si", 0.1667, 1.0, 0.1107], ["Si", 0.3333, 0.3333, 0.1107], ["Si", 0.5, 0.6667, 0.1107], ["Si", 0.5, 0.1667, 0.1107], ["Si", 0.6667, 0.5, 0.1107], ["Si", 0.8333, 0.8333, 0.1107], ["Si", 0.6667, 1.0, 0.1107], ["Si", 0.8333, 0.3333, 0.1107], ["Si", 0.0, 0.6667, 0.1107], ["Si", 0.0, 0.1667, 0.1107], ["C", 0.1667, 0.6667, 0.1246], ["C", 0.3333, 0.0, 0.1246], ["C", 0.1667, 0.1667, 0.1246], ["C", 0.3333, 0.5, 0.1246], ["C", 0.5, 0.8333, 0.1246], ["C", 0.5, 0.3333, 0.1246], ["C", 0.6667, 0.6667, 0.1246], ["C", 0.8333, 0.0, 0.1246], ["C", 0.6667, 0.1667, 0.1246], ["C", 0.8333, 0.5, 0.1246], ["C", 0.0, 0.8333, 0.1246], ["C", 0.0, 0.3333, 0.1246], ["Si", 0.1667, 0.6667, 0.1661], ["Si", 0.3333, 0.0, 0.1661], ["Si", 0.1667, 0.1667, 0.1661], ["Si", 0.3333, 0.5, 0.1661], ["Si", 0.5, 0.8333, 0.1661], ["Si", 0.5, 0.3333, 0.1661], ["Si", 0.6667, 0.6667, 0.1661], ["Si", 0.8333, 0.0, 0.1661], ["Si", 0.6667, 0.1667, 0.1661], ["Si", 0.8333, 0.5, 0.1661], ["Si", 0.0, 0.8333, 0.1661], ["Si", 0.0, 0.3333, 0.1661], ["C", 1.0, 0.5, 0.1798], ["C", 0.1667, 0.8333, 0.1798], ["C", 0.0, 0.0, 0.1798], ["C", 0.1667, 0.3333, 0.1798], ["C", 0.3333, 0.6667, 0.1798], ["C", 0.3333, 0.1667, 0.1798], ["C", 0.5, 0.5, 0.1798], ["C", 0.6667, 0.8333, 0.1798], ["C", 0.5, 1.0, 0.1798], ["C", 0.6667, 0.3333, 0.1798], ["C", 0.8333, 0.6667, 0.1798], ["C", 0.8333, 0.1667, 0.1798], ["Si", 1.0, 0.5, 0.2215], ["Si", 0.1667, 0.8333, 0.2215], ["Si", 0.0, 0.0, 0.2215], ["Si", 0.1667, 0.3333, 0.2215], ["Si", 0.3333, 0.6667, 0.2215], ["Si", 0.3333, 0.1667, 0.2215], ["Si", 0.5, 0.5, 0.2215], ["Si", 0.6667, 0.8333, 0.2215], ["Si", 0.5, 1.0, 0.2215], ["Si", 0.6667, 0.3333, 0.2215], ["Si", 0.8333, 0.6667, 0.2215], ["Si", 0.8333, 0.1667, 0.2215], ["C", 0.1667, 0.6667, 0.2353], ["C", 0.3333, 0.0, 0.2353], ["C", 0.1667, 0.1667, 0.2353], ["C", 0.3333, 0.5, 0.2353], ["C", 0.5, 0.8333, 0.2353], ["C", 0.5, 0.3333, 0.2353], ["C", 0.6667, 0.6667, 0.2353], ["C", 0.8333, 0.0, 0.2353], ["C", 0.6667, 0.1667, 0.2353], ["C", 0.8333, 0.5, 0.2353], ["C", 0.0, 0.8333, 0.2353], ["C", 0.0, 0.3333, 0.2353], ["H", 0.1667, 0.6667, 0.2589], ["H", 0.3333, 0.0, 0.2589], ["H", 0.1667, 0.1667, 0.2589], ["H", 0.3333, 0.5, 0.2589], ["H", 0.5, 0.8333, 0.2589], ["H", 0.5, 0.3333, 0.2589], ["H", 0.6667, 0.6667, 0.2589], ["H", 0.8333, 0.0, 0.2589], ["H", 0.6667, 0.1667, 0.2589], ["H", 0.8333, 0.5, 0.2589], ["H", 0.0, 0.8333, 0.2589], ["H", 0.0, 0.3333, 0.2589], ["O", 0.6462, 0.6901, 0.6874], ["Ta", 0.5231, 0.1123, 0.7478], ["O", 0.7081, 0.0211, 0.836], ["O", 0.662, 0.2964, 0.9628], ["O", 0.4265, 0.2083, 0.7647], ["O", 0.6351, 0.8212, 0.6382], ["Ta", 0.1741, 0.9469, 0.828], ["O", 0.3563, 0.9788, 0.8151], ["O", 0.9909, 0.9482, 0.8452], ["O", 0.2777, 0.5765, 0.8579], ["Ta", 0.6378, 0.5431, 0.836], ["O", 0.1621, 0.8278, 0.6385], ["O", 0.6618, 0.3511, 0.6425], ["Ta", 0.519, 0.9441, 0.8176], ["O", 0.4764, 0.3375, 0.9168], ["O", 0.1215, 0.6747, 0.9063], ["O", 0.9098, 0.0248, 0.899], ["O", 0.228, 0.6311, 0.7489], ["O", 0.8718, 0.5188, 0.6903], ["Ta", 0.1673, 0.3912, 0.8429], ["O", 0.798, 0.1226, 0.6378], ["O", 0.1934, 0.2594, 0.7549], ["O", 0.7482, 0.2199, 0.9027], ["Ta", 0.3307, 0.2903, 0.7848], ["Ta", 0.154, 0.1798, 0.6602], ["O", 0.9959, 0.1987, 0.8554], ["O", 0.4845, 0.7293, 0.7338], ["Ta", 0.9984, 0.6708, 0.9362], ["O", 0.8096, 0.5221, 0.9171], ["O", 0.1384, 0.8143, 0.9632], ["O", 0.0252, 0.2282, 0.6832], ["O", 0.6802, 0.97, 0.923], ["O", 0.0109, 0.0191, 0.6388], ["Zn", 0.8001, 0.1272, 0.8727], ["O", 0.5319, 0.009, 0.7106], ["O", 0.8603, 0.8821, 0.7868], ["O", 0.8208, 0.5465, 0.8449], ["O", 0.2081, 0.1724, 0.7001], ["Ta", 0.8651, 0.7249, 0.7736], ["O", 0.4396, 0.8764, 0.8573], ["O", 0.2504, 0.2963, 0.8641], ["O", 0.6566, 0.7179, 0.8336], ["O", 0.9518, 0.816, 0.9182], ["Ta", 0.6406, 0.5275, 0.9185], ["Ta", 0.3123, 0.283, 0.9411], ["O", 0.0301, 0.7705, 0.8032], ["Ta", 0.6886, 0.1532, 0.9399], ["O", 0.6705, 0.836, 0.9659], ["Ta", 0.4972, 0.7931, 0.9347], ["Ta", 0.8293, 0.8426, 0.7041], ["O", 0.9953, 0.339, 0.7353], ["O", 0.8262, 0.6663, 0.9636], ["O", 0.1865, 0.3412, 0.6372], ["O", 0.4716, 0.394, 0.8171], ["Zn", 0.8136, 0.9187, 0.8258], ["O", 0.3266, 0.1542, 0.9655], ["Ta", 0.6483, 0.0191, 0.6674], ["Ta", 0.0306, 0.5207, 0.7504], ["O", 0.7773, 0.9662, 0.686], ["Ta", 0.0624, 0.2005, 0.7224], ["O", 0.7339, 0.5718, 0.7945], ["Ta", 0.5269, 0.5597, 0.7215], ["Ta", 0.4726, 0.6485, 0.6602], ["O", 0.4496, 0.4867, 0.76], ["Ta", 0.8422, 0.8977, 0.9322], ["O", 0.2077, 0.1151, 0.8062], ["O", 0.5576, 0.4198, 0.7032], ["O", 0.611, 0.5244, 0.878], ["O", 0.4589, 0.7719, 0.8009], ["O", 0.3309, 0.6505, 0.6359], ["O", 0.3399, 0.9234, 0.7447], ["O", 0.9985, 0.5019, 0.7904], ["O", 0.184, 0.7208, 0.6941], ["O", 0.3116, 0.1718, 0.6395], ["O", 0.1927, 0.3352, 0.9638], ["Ta", 0.3658, 0.8039, 0.7168], ["O", 0.6599, 0.281, 0.7282], ["O", 0.3607, 0.6845, 0.965], ["O", 0.6577, 0.7175, 0.9206], ["O", 0.1498, 0.7462, 0.8492], ["O", 0.7272, 0.2092, 0.6816], ["O", 0.5227, 0.9952, 0.9638], ["O", 0.0147, 0.5325, 0.6398], ["O", 0.4947, 0.4806, 0.9615], ["Zn", 0.3863, 0.6244, 0.7729], ["O", 0.23, 0.0322, 0.8657], ["O", 0.3742, 0.5236, 0.6939], ["O", 0.4743, 0.8156, 0.6801], ["O", 0.5078, 0.006, 0.6387], ["O", 0.3957, 0.6502, 0.9059], ["O", 0.9939, 0.5226, 0.9626], ["O", 0.0085, 0.4379, 0.8453], ["O", 0.9384, 0.0045, 0.7312], ["O", 0.231, 0.4044, 0.8046], ["O", 0.5998, 0.0727, 0.7811], ["Ta", 0.0272, 0.6856, 0.6647], ["O", 0.8662, 0.6751, 0.6396], ["O", 0.7383, 0.7027, 0.7376], ["Ta", 0.9947, 0.5887, 0.8287], ["Ta", 0.6924, 0.3624, 0.6856], ["O", 0.9725, 0.9934, 0.9642], ["O", 0.9592, 0.6489, 0.7457], ["O", 0.4991, 0.5154, 0.6372], ["O", 0.1762, 0.1578, 0.915], ["Ta", 0.3014, 0.739, 0.8827], ["Ta", 0.0956, 0.1036, 0.8751], ["O", 0.4014, 0.8781, 0.9146], ["O", 0.8403, 0.1759, 0.9641], ["O", 0.974, 0.8204, 0.6879]]}, "definitions": "The barrier for holes is the channel's valence edge less the insulator's, and that for electrons is the insulator's conduction edge less the channel's. By our own rule, the glass's valence edge passes over one filled level for every 20 anions, which in oxides usually puts it 0.2 to 0.7 eV under the highest, and with nitrogen can put it further. Its conduction edge passes over up to as many empty levels that are spread over fewer than ten atoms.", "run_times": ["r²SCAN and HSE06 on the channel's crystal (8 atoms): 8 s on 16 vCPUs (Intel Xeon).", "melt, quench and vibrations of the glass with PET-MAD, 6 runs (97 atoms): 1,126 to 2,137 s each on 4 vCPUs (AMD EPYC, Intel Xeon).", "r²SCAN relaxation of the glass in the DFT code, 6 runs (97 atoms): 200 to 840 s each on 16 vCPUs (Intel Xeon).", "levels of the glass in the DFT code, once with HSE06 and twice with dielectric-dependent PBE0, 6 runs (97 atoms): 305 to 624 s each on 16 vCPUs (Intel Xeon).", "melt and quench of the insulator on the channel with PET-MAD, 10 runs (277 atoms): 1,338 to 4,144 s each on 16 vCPUs (AMD EPYC).", "r²SCAN relaxation of the stack in the DFT code, 10 runs (373 atoms): 227 to 545 s each on 16 vCPUs (Intel Xeon)."]}